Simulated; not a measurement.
{"formula": "CaO2", "space_group": "I4/mmm", "property": "Seebeck coefficient against doping and temperature", "of": {"carriers": "holes"}, "method": {"name": "Boltzmann equation at a constant relaxation time, on r²SCAN's bands with spin–orbit coupling", "program": "The DFT code and BoltzTraP2 26.3.1"}, "notes": ["BoltzTraP2 interpolated the bands from 456 k-points that symmetry leaves distinct, and misses further points near the edges by about 1 meV.", "Each mass is that of one parabolic band with as many holes and the same conductivity or Seebeck coefficient.", "The values without an axis are for grains of all orientations side by side.", "While one sign of carrier conducts, the coefficient depends on how the relaxation time changes with energy, and not on its length. The second set of values has scattering in proportion to the density of states, which in doped crystals missed measurements by more, nearly always falling short, and sometimes had the wrong sign.", "Doping only moves the Fermi level in the static crystal's bands, which is crude at 10²¹ per cm³. Phonon drag and polarons are left out, and whether the crystal can be so doped or so heated isn't calculated.", "The remaining notes are on the crystal's structure and ground state.", "A real form can lie above another if it is made at high pressure or temperature. DFT can also misrank two forms, as r²SCAN puts rutile above anatase, and hcp Co above bcc.", "The gap in r²SCAN is typically 20 to 30% too narrow, by our tests."], "caution": "Some of these results are doubtful; see the notes after them.", "values": {"net_doping_per_cm3": [1e+18, 1e+19, 1e+20, 1e+21], "seebeck_coefficient_microvolt_per_K": {"300 K": [734, 536, 338, 150], "600 K": [813, 615, 417, 223], "900 K": [861, 663, 465, 269]}, "seebeck_coefficient_with_scattering_by_density_of_states_microvolt_per_K": {"300 K": [702, 504, 308, 124], "600 K": [775, 577, 379, 185], "900 K": [818, 619, 421, 225]}, "seebeck_coefficient_by_axis_microvolt_per_K": {"a": {"300 K": [736, 538, 341, 153], "600 K": [818, 620, 422, 228], "900 K": [867, 669, 471, 275]}, "c": {"300 K": [731, 533, 336, 146], "600 K": [806, 608, 410, 215], "900 K": [853, 654, 456, 261]}}, "conductivity_over_relaxation_time_1e18_per_ohm_m_s": {"300 K": [0.013, 0.13, 1.3, 12], "600 K": [0.012, 0.12, 1.2, 12], "900 K": [0.011, 0.11, 1.1, 11]}, "conductivity_over_relaxation_time_by_axis_1e18_per_ohm_m_s": {"a": {"300 K": [0.01, 0.1, 1.0, 10], "600 K": [0.01, 0.1, 1.0, 9.9], "900 K": [0.0095, 0.095, 0.95, 9.4]}, "c": {"300 K": [0.017, 0.17, 1.7, 16], "600 K": [0.015, 0.15, 1.5, 15], "900 K": [0.014, 0.14, 1.4, 13]}}, "fermi_level_below_the_valence_band_top_eV": {"300 K": [-0.16, -0.1, -0.04, 0.04], "600 K": [-0.37, -0.25, -0.13, 0.0], "900 K": [-0.6, -0.42, -0.24, -0.05]}, "conductivity_mass_in_electron_masses": {"300 K": [2.2, 2.2, 2.2, 2.3], "600 K": [2.4, 2.4, 2.4, 2.4], "900 K": [2.6, 2.6, 2.6, 2.6]}, "seebeck_mass_in_electron_masses": {"300 K": [6.4, 6.4, 6.4, 6.1], "600 K": [5.9, 5.9, 5.9, 5.8], "900 K": [5.7, 5.7, 5.7, 5.7]}, "highest_power_factor_over_relaxation_time_1e10_W_per_m_K2_s": {"300 K": 28, "600 K": 57, "900 K": 78}, "doping_at_that_power_factor_per_cm3": {"300 K": 1e+21, "600 K": 1e+21, "900 K": 1e+21}, "seebeck_coefficient_at_that_power_factor_microvolt_per_K": {"300 K": 153, "600 K": 223, "900 K": 269}, "gap_of_these_bands_eV": 3.62}, "structure": {"cell": {"a": 3.268, "c": 6.735}, "sites": [["Ca", "2a", 0, 0, 0], ["O", "4e", 0, 0, 0.389]], "relaxed_in": "r²SCAN", "starting_structure": "a calculated one from the Materials Project"}, "ground_state": {"method": "r²SCAN", "program": "dft", "energy_above_hull_meV_per_atom": 80, "magnetic_order": "none"}, "notes_on_the_results": {"notes": ["The bands have a gap of 3.62 eV, against a gap of 3.63 eV without spin–orbit coupling.", "Within 0.3 eV of their top, the valence bands have maxima at the zone-boundary point k = (0, 0, 1) (one valley) and at the zone-boundary point k = (0, 0, 1) (one valley, 0.03 eV lower). Here k is in the reciprocal axes of the conventional cell. Valleys with a barrier of under 15 meV between them count as one.", "The highest power factor is sought among the dopings of 10¹⁷ to 10²¹ per cm³ that give the coefficient the carriers' own sign, and leave the Fermi level within 0.5 eV of the gap. At 600 and 900 K it is still rising at one of those limits.", "The remaining notes are on the crystal's structure and ground state.", "The crystal lies 80 meV per atom above another structure of this formula, one from OQMD in space group C2/c."], "on_the_method": {"known_error": "In our only tests with gaps over 1 eV in r²SCAN, on three oxides and TiCoSb, whose gaps reach 2.2 eV, it fell short of all 14 measured coefficients, typically by a third."}}, "run_times": {"this_property": ["r²SCAN+SOC single point with band energies, 3 runs (3 atoms, 245 k-points): from 7 s (bands at 105 k-points) to 11 s (bands at 289 k-points) on 4 vCPUs (AMD EPYC), summing to 25 s.", "BoltzTraP2, band interpolation and Boltzmann transport (3 atoms, 4 bands, 456 irreducible k-points): 12 s on 4 vCPUs (AMD EPYC).", "BoltzTraP2, band interpolation and search for valleys (3 atoms, 4 bands, 456 irreducible k-points): 9 s on 4 vCPUs (AMD EPYC).", "Together these used 3.1 vCPU-minutes."]}}